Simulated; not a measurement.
{"formula": "CaHfSi2O7", "space_group": "C2", "property": "spin–orbit splittings at the band edges", "method": {"name": "r²SCAN with spin–orbit coupling", "program": "dft", "known_error": "In our tests on 11 semiconductors with no atom heavier than tellurium, r²SCAN's split-off energies were typically 5% under the measured ones (in Carrier and Wei, arXiv:cond-mat/0403409), while its gaps are usually too narrow, and its spin splittings have had only one test against measurement (Sakano et al., arXiv:1205.3005)."}, "notes": ["The bands, and so the gap, were made self-consistent with spin–orbit coupling, with no atom moved.", "The remaining notes are on the crystal's structure and ground state.", "The gap in r²SCAN is typically 20 to 30% too narrow, by our tests."], "structure": {"cell": {"a": 6.847, "b": 8.626, "c": 4.679, "beta": 101.55}, "sites": [["Ca", "2a", 0, 0, 0], ["Hf", "2a", 0, 0.6081, 0], ["Si", "4c", 0.2127, 0.2841, 0.4188], ["O", "2b", 0, 0.2288, 0.5], ["O", "4c", 0.1249, 0.7915, 0.2793], ["O", "4c", 0.1874, 0.4464, 0.2377], ["O", "4c", 0.2336, 0.6452, 0.7883]], "relaxed_in": "r²SCAN", "starting_structure": "a calculated one from the Open Quantum Materials Database"}, "values": {"r²SCAN_gap_without_the_coupling_eV": 5.8, "r²SCAN_gap_with_the_coupling_eV": 5.8, "valence_top_at": "Γ", "conduction_bottom_at": "Γ", "valence_spin_splitting_meV": 0, "valence_spin_splitting_coefficient_α_eV_Å": "under 0.05", "conduction_spin_splitting_meV": 0, "conduction_spin_splitting_coefficient_α_eV_Å": "under 0.05"}, "ground_state": {"method": "r²SCAN", "program": "dft", "energy_above_hull_meV_per_atom": 1, "magnetic_order": "none"}, "notes_on_the_results": {"notes": ["Without the coupling, neither edge is a threefold level that lies clear of the other bands, so no split-off energy is given.", "Spins at the valence edge: the band's two branches lie within 1 meV of each other. Near Γ they have no splitting that is linear in k, or one with a coefficient under 0.05 eV Å. The fit gives about 0.011, which is too small to be resolved here.", "Spins at the conduction edge: the band's two branches lie within 1 meV of each other. Near Γ they have no splitting that is linear in k, or one with a coefficient under 0.05 eV Å. The fit gives about 0.038, which is too small to be resolved here."]}, "run_times": {"this_property": ["r²SCAN+SOC single point with band energies (11 atoms, 75 k-points, with a search for the band edges over many further k-points): 21 s on 16 vCPUs (AMD EPYC)."]}}